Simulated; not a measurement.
{"formula": "Gd3InS6", "space_group": "Pnnm", "property": "effective masses", "method": {"name": "r²SCAN without spin–orbit coupling or phonons, as the bare bands' conductivity masses, averaged over each edge's carriers at 300 K", "program": "The DFT code and BoltzTraP2 26.3.1", "known_error": "We have no test on magnets, whose masses depend strongly on the functional."}, "notes": ["A carrier's mass is the harmonic mean over directions.", "The distance to the next band is the least at one k-point, among the states within 0.1 eV of the edge.", "Spin–orbit coupling on its heavy atoms can change the masses markedly.", "The moments are held in their order, which a real crystal may have lost at 300 K. Another order, even of nearly the same energy, can halve or double a heavy mass.", "The remaining notes are on the crystal's structure and ground state.", "The gap in r²SCAN is typically 20 to 30% too narrow, by our tests.", "r²SCAN can choose the wrong magnetic order, or give one to a crystal that really has none."], "values": {"electron_mass_mₑ": 0.69, "electron_masses_by_direction_mₑ": {"along c": 0.38, "along a": 0.79, "along b": 2.2}, "electron_density_of_states_mass_mₑ": 0.82, "effective_density_of_conduction_states_at_300_K_per_cm3": 1.9e+19, "conduction_bottom_at": "Γ", "distance_to_the_next_conduction_band_of_its_spin_eV": 0.0, "hole_mass_mₑ": 1.6, "hole_masses_by_direction_mₑ": {"along b": 1.1, "along c": 2.1, "along a": 2.6}, "hole_density_of_states_mass_mₑ": 2.7, "effective_density_of_valence_states_at_300_K_per_cm3": 1.1e+20, "valence_top_at": "Γ", "distance_to_the_next_valence_band_of_its_spin_eV": 0.0}, "structure": {"cell": {"a": 13.612, "b": 16.549, "c": 3.884}, "sites": [["Gd", "4g", 0.2481, 0.1067, 0], ["Gd", "4g", 0.311, 0.8541, 0], ["Gd", "4g", 0.4602, 0.2763, 0], ["In", "2a", 0, 0, 0], ["In", "2c", 0, 0.5, 0], ["S", "4g", 0.1114, 0.2536, 0], ["S", "4g", 0.1122, 0.8837, 0], ["S", "4g", 0.1822, 0.7129, 0], ["S", "4g", 0.1909, 0.4797, 0], ["S", "4g", 0.4048, 0.585, 0], ["S", "4g", 0.4799, 0.1041, 0]], "relaxed_in": "r²SCAN", "starting_structure": "a calculated one from the Materials Project"}, "ground_state": {"method": "r²SCAN", "program": "dft", "energy_above_hull_meV_per_atom": 0, "magnetic_order": "antiferromagnetic"}, "notes_on_the_results": {"notes": ["The remaining notes are on the crystal's structure and ground state.", "The crystal's relaxation began in space group P2_12_12 with 40 atoms in the primitive cell, and ended within 0.03 Å of the higher symmetry of space group Pnnm."]}, "run_times": {"this_property": ["r²SCAN single point with band energies, 9 runs (40 atoms, 60 k-points, spin-polarised): from 99 s (bands at 13 k-points) to 21 min (bands at 160 k-points) on 16 vCPUs, summing to 58 min.", "BoltzTraP2, band interpolation and Boltzmann transport (40 atoms, 26 bands, 417 irreducible k-points): 24 s on 4 vCPUs (AMD EPYC).", "Together these used 16 vCPU-hours."]}}